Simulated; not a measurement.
{"formula": "SnPO3F", "space_group": "P2_1/c", "property": "electronic permittivity and Born charges", "method": {"name": "HSE06 perturbation theory, with the ions held, on the structure from r²SCAN+rVV10", "program": "dft", "known_error": "In our tests of HSE06 on 19 crystals without moments, the electronic permittivity was typically 2% from the measured one, and at worst 35% too low."}, "notes": ["Those differ slightly, which adds to the error of any difference between the runs, and can by itself fail a check.", "The indices and the reflectance, at normal incidence, hold well below the gap and above the vibrations, and the polarisability is by Clausius and Mossotti's relation. A single permittivity is a mean over directions, and the single index and the reflectance follow from the mean electronic permittivity. The principal indices are listed lowest first, and the birefringence is their spread.", "Tensors have x along a and y in the plane of a and b, and a Born tensor is that of the atom at its site's listed position, with a row for each direction of the field. An element's sites are numbered in the structure's order.", "The structure's stability wasn't tested in HSE06.", "The values leave out spin–orbit coupling.", "The remaining notes are on the crystal's structure and ground state.", "The gap in r²SCAN+rVV10 is typically 20 to 30% too narrow, by our tests."], "caution": "Some of these results are doubtful; see the notes after them.", "values": {"electronic_permittivity": 3.04, "refractive_index": 1.74, "principal_refractive_indices": [1.711, 1.745, 1.773], "birefringence": 0.062, "reflectance_below_the_gap": 0.073, "electronic_polarisability_Å3_per_formula_unit": 8.39, "electronic_permittivity_tensor": [[3.06, 0, 0.11], [0, 3.04, 0], [0.11, 0, 3.02]], "born_charges_e": [{"site": "Sn", "mean": 2.92, "tensor": [[2.8, -0.11, -0.04], [-0.29, 2.99, -0.16], [-0.08, -0.32, 2.98]]}, {"site": "P", "mean": 3.86, "tensor": [[4.31, 0.55, 0.47], [-0.25, 3.55, -0.6], [0.51, -0.36, 3.72]]}, {"site": "O1", "mean": -1.92, "tensor": [[-1.7, 0.86, -0.33], [1.0, -2.44, 0.52], [-0.52, 0.63, -1.62]]}, {"site": "O2", "mean": -1.88, "tensor": [[-2.05, -0.47, 0.83], [-0.26, -1.75, -0.05], [0.78, 0.14, -1.85]]}, {"site": "O3", "mean": -1.87, "tensor": [[-2.38, 0.26, -1.13], [0.07, -1.23, -0.42], [-0.91, -0.34, -1.99]]}, {"site": "F", "mean": -1.11, "tensor": [[-0.98, 0.17, 0.21], [0.34, -1.12, -0.36], [0.21, -0.33, -1.23]]}]}, "structure": {"cell": {"a": 4.623, "b": 12.443, "c": 6.099, "beta": 98.1}, "sites": [["Sn", "4e", 0.0289, 0.1249, 0.2655], ["P", "4e", 0.4029, 0.6483, 0.8419], ["O", "4e", 0.2132, 0.7302, 0.7071], ["O", "4e", 0.2401, 0.5752, 0.9829], ["O", "4e", 0.3138, 0.1948, 0.5387], ["F", "4e", 0.4998, 0.5718, 0.6614]], "relaxed_in": "r²SCAN+rVV10", "starting_structure": "a calculated one from the Materials Project"}, "ground_state": {"method": "r²SCAN+rVV10", "program": "dft", "energy_above_hull_meV_per_atom": 0, "magnetic_order": "none"}, "notes_on_the_results": {"notes": ["The field's k-mesh was a little too coarse. So HSE06's response is corrected by two thirds of the change that r²SCAN shows from that mesh to a converged one, since HSE06's electronic permittivity changed by about that share in our tests. Uncorrected, the mean electronic permittivity is 3.02.", "Light that passes straight through the layers has indices of 1.711 and 1.773, which differ by 0.062."]}, "run_times": {"this_property": ["HSE06 single point (24 atoms, 8 k-points): 13 s on 16 vCPUs (AMD EPYC).", "HSE06 DFPT permittivity and Born charges with their ground state (24 atoms, 8 k-points): 7.8 min on 16 vCPUs (AMD EPYC).", "r²SCAN DFPT permittivity and Born charges with their ground state (24 atoms, 8 k-points): 43 s on 16 vCPUs (AMD EPYC).", "r²SCAN DFPT permittivity and Born charges with their ground state (24 atoms, 24 k-points, further k-points of its own for the field's response): 15 s on 16 vCPUs (AMD EPYC).", "Together these used 2.4 vCPU-hours."]}}